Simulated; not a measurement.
{"formula": "Rh2Pt5Cu2", "space_group": "C2/m", "property": "plasma frequency and Fermi velocity", "method": {"name": "r²SCAN", "program": "The DFT code and BoltzTraP2 26.3.1", "known_error": "In our tests on 28 metals, its plasma frequencies missed the measured ones by 13% in the median and were mostly too high, most of all in the magnets Fe and FeSn, at 1.7 and 2.6 times the measured."}, "notes": ["BoltzTraP2 interpolated the bands from 14054 irreducible k-points. The sums over the Fermi surface are at 300 K, without spin–orbit coupling. The plasma frequency is Drude's, unscreened. All electrons are taken to have one mean free path λ, which isn't calculated. Correlations that make electrons heavier are left out.", "These are the figures of the magnetic order that is given, and can change much with that order.", "The remaining notes are on the crystal's structure and ground state.", "The magnetic orders were compared without spin–orbit coupling, which is strong on Rh, and can change which is lowest."], "caution": "The crystal's structure or ground state is in some doubt; see the notes after the results.", "structure": {"cell": {"a": 11.438, "b": 3.87, "c": 6.085, "beta": 108.27}, "sites": [["Rh", "4i", 0.3314, 0, 0.0075], ["Pt", "2a", 0, 0, 0], ["Pt", "4i", 0.1182, 0, 0.6651], ["Pt", "4i", 0.4386, 0, 0.666], ["Cu", "4i", 0.2214, 0, 0.3335]], "relaxed_in": "r²SCAN", "starting_structure": "a calculated one from the Alexandria database"}, "values": {"plasma_frequency_eV": 3.39, "rms_fermi_velocity_1e5_m_per_s": 2.31, "resistivity_times_mean_free_path_1e-16_ohm_m2": 11.3, "lowest_plasma_frequency_eV": 2.81, "highest_plasma_frequency_eV": 3.77, "resistivity_times_mean_free_path_along_best_axis_1e-16_ohm_m2": 9.4, "resistivity_times_mean_free_path_along_worst_axis_1e-16_ohm_m2": 15.2}, "ground_state": {"method": "r²SCAN", "program": "dft", "energy_above_hull_meV_per_atom": 63, "magnetic_order": "antiferromagnetic"}, "notes_on_the_results": {"notes": ["The plasma frequency is 3.77 eV along b, 3.53 at 9° from a and 2.81 at 9° from the normal to the ab plane, with a root mean square of 3.39. On their own k-mesh, these sums have 1.18 states per eV and atom at the Fermi level.", "The resistivity times λ is 9.40 × 10⁻¹⁶ Ω m² along b, 10.6 at 6° from a and 15.2 at 6° from the normal to the ab plane, with a harmonic mean of 11.3.", "The remaining notes are on the crystal's structure and ground state.", "DFT often gives a metal weak moments that the real one lacks, so this one's may not be real.", "Spin–orbit coupling takes the ground state's largest spin moment from 0.60 to 0.40 μB."]}, "run_times": {"this_property": ["r²SCAN single point with band energies, 92 runs (18 atoms, 432 k-points, spin-polarised): from 54 s (bands at 238 k-points) to 4.4 min (bands at 262 k-points) on 16 vCPUs, summing to 2.4 h.", "BoltzTraP2, band interpolation and Boltzmann transport, 4 runs (18 atoms, 36 bands): from 6 s (85 irreducible k-points) to 23 s (1,675 irreducible k-points) on 4 vCPUs (AMD EPYC), summing to 45 s.", "BoltzTraP2, band interpolation and Boltzmann transport, 2 runs (18 atoms, 36 bands): 69 s (4,730 irreducible k-points) and 12 min (14,054 irreducible k-points) on 32 vCPUs.", "Together these used 45 vCPU-hours."]}}